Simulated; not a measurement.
{"property": "how strain changes a hop's barrier", "host": "fcc Rh", "formula": "Rh", "defect": "Sn on a site of Rh paired with a vacancy of Rh", "symbol": "Sn_Rh–v_Rh", "method": "Plane-wave PAW DFT, in a supercell of 108 sites with 4×4×4 k-points, Methfessel–Paxton smearing of 0.2 eV and the defect's own symmetry, at 0 K and without vibrations, dispersion or spin–orbit coupling. The starts are the lowest form and the highest saddle of the lowest path for long-range travel that a search with elastic bands had found in r²SCAN, without strain and with an older build. That path keeps the vacancy within 3.9 Å of the guest. PBEsol relaxed the atoms to 0.005 eV/Å without strain, and to 0.01 at each strain of the series. The saddle, to twice those forces, came from a minimum-mode search on 2×2×2 k-points that tested its curvature and order once but not its ends, and was mostly followed by relaxations across that mode and our own Newton steps along it. r²SCAN and RPBE each moved the atoms again, without strain. Each method has its own lattice and elastic constants, and its cutoff's middle is 390 eV in PBEsol, 450 eV in r²SCAN and 390 eV in RPBE. Each relaxed cell was searched for lower electronic states of that symmetry. A strained one starts from the unstrained structure and magnetic order, so another form may come lower under strain. Dipoles come from the stress less the perfect supercell's, averaged over the defect's own symmetry.", "known_error": "This kind missed its check against measurements. The main methods missed five measured migration volumes, all small and four of them in metals, by 93% of their mean size on average, and one in its sign. PBEsol came within 15% on average of ten activation volumes of diffusion in Cu, Ag, Au and Al, but those are mostly the vacancy's formation. Five interstitials' anisotropies at rest in bcc metals came within 4% on average, though four were measured only as one range. No compound or saddle's anisotropy was checked. The k-mesh suits the barrier and the migration volume, in which its error mostly cancels, but is coarse for each state's own relaxation volume and dipole. ", "definitions": "Strain and stress are positive in tension. The conventional cell's a lies along x and its b in the plane of x and y, and tensors are listed as xx, yy, zz, yz, xz and xy. The elastic dipole is minus the formation energy's slope in the strain, with the atoms' chemical potentials fixed. The relaxation volume is that energy's slope in the pressure, where 1 Å³ is 6.24 meV/GPa. It's the crystal's change of volume at a fixed number of sites. An atom's listed neighbours are only its nearest, and may leave out bonds that are over about a tenth longer. So these volumes and the series leave out the new site that a vacancy's atom may take elsewhere, which its formation volume and enthalpy would include. The barrier is the saddle's energy over the lowest form's, which needn't lie beside it, and leaves out the defect's formation. The migration dipole is the saddle's less the mean over the lowest form's orientations, and a positive migration volume means that pressure raises the barrier. Under biaxial strain the crystal is a film on the named plane with a free face, and under uniaxial stress a bar along the named direction with free sides, both by linear elasticity. Slopes are for the printed orientation under each equivalent plane or direction. The series takes at each sign the one that lowers the energy most, as if the defect could turn, and does so for the form and the saddle separately, so it gives the easiest copy of this hop, which needn't be enough for long-range travel. The barrier's slopes hold only while a strain splits the lowest form's orientations by less than kT.", "notes": [], "host_crystal": {"space_group": "Fm-3m", "a_b_c_Å": {"PBEsol": [3.78, 3.78, 3.78], "r²SCAN": [3.8, 3.8, 3.8], "RPBE": [3.853, 3.853, 3.853]}, "volume_per_atom_Å3": {"PBEsol": 13.5, "r²SCAN": 13.72, "RPBE": 14.3}, "bulk_modulus_GPa": {"PBEsol": 296, "r²SCAN": 282, "RPBE": 239}, "elastic_constants_in_PBEsol_GPa": {"C11": 473, "C12": 208, "C44": 214}}, "lowest_form": {"structure_in_PBEsol": {"point_group_within_0.04_Å": "mm2", "in_words": "One Sn has 11 Rh at 2.65 to 2.84 Å, and lies 0.16 Å from a site of Rh, which in the perfect crystal has 12 neighbours at a mean 2.67 Å. A site of Rh, which in the perfect crystal has 12 neighbours at a mean 2.67 Å, is empty, with 1 Sn at 2.52 Å and 11 Rh at 2.63 to 2.69 Å from its middle.", "nearest_atoms_Å": ["Sn -0.89 -0.89 0.00", "Rh -0.97 2.75 0.00", "Rh 2.75 -0.97 0.00", "Rh 2.75 2.75 0.00", "Rh 0.90 2.76 1.87", "Rh 2.76 0.90 1.87", "Rh 0.90 2.76 -1.87", "Rh 2.76 0.90 -1.87", "Rh 0.93 -0.99 1.93", "Rh -0.99 0.93 1.93", "Rh 0.93 -0.99 -1.93", "Rh -0.99 0.93 -1.93", "Rh -2.91 0.93 0.00", "Rh 0.93 -2.91 0.00", "Rh -2.91 -1.00 1.91", "Rh -1.00 -2.91 1.91", "Rh -2.91 -1.00 -1.91", "Rh -1.00 -2.91 -1.91", "Rh -2.90 -2.90 0.00"]}, "Bader_charges_and_volumes_in_PBEsol": "Sn +0.85 e and 14.4 Å³", "elastic_dipole_eV": {"PBEsol": [0.3, 0.3, 2.4, 0.0, 0.0, -1.3], "r²SCAN": [0.2, 0.2, 2.1, 0.0, 0.0, -1.2], "RPBE": [0.7, 0.7, 2.6, 0.0, 0.0, -1.1]}, "relaxation_volume_Å3": {"PBEsol": 0.6, "r²SCAN": 0.5, "RPBE": 0.9}}, "saddle": {"structure_in_PBEsol": {"point_group_within_0.04_Å": "m", "in_words": "One Sn has 12 Rh at 2.66 to 2.91 Å, and lies on a site of Rh, which in the perfect crystal has 12 neighbours at a mean 2.67 Å. One Rh lies between the sites, with 4 Rh at 2.43 to 2.49 Å. A site of Rh, which in the perfect crystal has 12 neighbours at a mean 2.67 Å, is empty, with 1 Sn at 2.54 Å and 10 Rh at 2.58 to 2.81 Å from its middle. A site of Rh, which in the perfect crystal has 12 neighbours at a mean 2.67 Å, is empty, with 11 Rh at 2.58 to 2.81 Å from its middle.", "nearest_atoms_Å": ["Sn -0.67 -2.06 0.00", "Rh 0.29 0.69 0.00", "Rh 1.17 1.67 2.05", "Rh 1.17 1.67 -2.05", "Rh -0.77 -0.25 2.05", "Rh -0.77 -0.25 -2.05", "Rh -2.59 -0.18 0.00", "Rh 1.09 3.43 0.00", "Rh 2.94 1.58 0.00", "Rh 3.00 -2.13 0.00", "Rh -2.62 3.49 0.00", "Rh -0.77 3.50 1.88", "Rh -0.77 3.50 -1.88", "Rh -2.62 1.64 1.88", "Rh 3.01 -0.27 1.88", "Rh -2.62 1.64 -1.88", "Rh 3.01 -0.27 -1.88", "Rh 1.17 -2.14 1.93", "Rh 1.17 -2.14 -1.93", "Rh 1.17 -4.06 0.00"]}, "Bader_charges_and_volumes_in_PBEsol": "Sn +0.84 e and 13.9 Å³; Rh +0.02 e and 16.2 Å³", "elastic_dipole_eV": {"PBEsol": [0.3, 2.8, 15.6, 0.0, 0.0, -1.6], "r²SCAN": [0.6, 2.9, 14.8, 0.0, 0.0, -1.8], "RPBE": [1.0, 3.2, 14.2, 0.0, 0.0, -1.5]}, "relaxation_volume_Å3": {"PBEsol": 3.4, "r²SCAN": 3.5, "RPBE": 4.1}}, "hop": {"largest_moves_between_its_ends": "Rh by (1.9, -1.8, 0.0) Å", "barrier_eV": {"PBEsol": 2.19, "r²SCAN": 2.04, "RPBE": 1.89}, "migration_dipole_eV": {"PBEsol": [-0.7, 1.8, 14.6, 0.0, 0.0, -1.6], "r²SCAN": [-0.2, 2.1, 14.0, 0.0, 0.0, -1.8], "RPBE": [-0.3, 1.8, 12.9, 0.0, 0.0, -1.5]}, "migration_volume_Å3": {"PBEsol": 2.8, "r²SCAN": 3.0, "RPBE": 3.2}, "slopes_of_the_barrier": {"meV_per_%_of_biaxial_strain": {"(1 1 1), (1 1 -1)": {"PBEsol": -93, "r²SCAN": -95, "RPBE": -86}, "(1 -1 -1), (1 -1 1)": {"PBEsol": -61, "r²SCAN": -59, "RPBE": -56}}, "meV_per_%_of_strain_under_uniaxial_stress": {"[1 0 0]": {"PBEsol": 57, "r²SCAN": 51, "RPBE": 47}, "[0 1 0]": {"PBEsol": 25, "r²SCAN": 22, "RPBE": 20}, "[0 0 1]": {"PBEsol": -143, "r²SCAN": -134, "RPBE": -124}}}, "classical_rates_with_an_assumed_prefactor_of_1e13_per_s": {"at_400_°C": {"log10_of_hops_per_s": {"PBEsol": -3.4, "r²SCAN": -2.3, "RPBE": -1.2}, "factor_at_1_GPa_of_pressure": {"PBEsol": 0.74, "r²SCAN": 0.72, "RPBE": 0.71}, "range_of_the_methods_in_decades": 2.2}}}, "agreement_of_the_methods": "Each of the defect's volumes and slopes has 3 methods. Of the 8 that aren't close to zero, they agree on every sign, and their range is a median 15% of the largest size.", "series_in_PBEsol": {"hydrostatic_pressure": {"volume_change_%": [-1.5, 0.0, 1.5], "pressure_GPa": [4.63, 0.0, -4.26], "lowest_form": {"mean_distance_from_Sn_to_its_11_nearest_Rh_Å": [2.712, 2.728, 2.744], "mean_distance_from_an_empty_site_of_Rh_to_its_neighbours_Å": [2.63, 2.647, 2.665]}, "saddle": {"mean_distance_from_Sn_to_its_12_nearest_Rh_Å": [2.734, 2.75, 2.767], "mean_distance_from_an_empty_site_of_Rh_to_its_neighbours_less_any_that_has_left_its_site_Å": [2.676, 2.692, 2.708]}, "barrier_eV": [2.267, 2.187, 2.11]}, "biaxial_strain_on_(1 1 1)_unless_another_is_named": {"strain_%": [-2.0, -1.0, 0.0, 1.0, 2.0], "stress_GPa": [-14.8, -6.96, 0.0, 6.14, 11.53], "volume_change_per_unit_strain": 1.47, "lowest_form": {"plane": ["(1 -1 -1)", "(1 -1 -1)", null, "(1 1 1)", "(1 1 1)"], "mean_distance_from_Sn_to_its_11_nearest_Rh_Å": [2.702, 2.715, 2.728, 2.747, 2.767], "mean_distance_from_an_empty_site_of_Rh_to_its_neighbours_Å": [2.615, 2.631, 2.647, 2.665, 2.683]}, "saddle": {"plane": ["(1 -1 -1)", "(1 -1 -1)", null, "(1 1 1)", "(1 1 1)"], "mean_distance_from_Sn_to_its_12_nearest_Rh_Å": [2.721, 2.735, 2.75, 2.767, 2.785], "mean_distance_from_an_empty_site_of_Rh_to_its_neighbours_less_any_that_has_left_its_site_Å": [2.66, 2.675, 2.692, 2.707, 2.723]}, "barrier_eV": [2.274, 2.246, 2.187, 2.101, 2.001]}, "uniaxial_stress_along_[1 0 0]_unless_another_is_named": {"strain_%": [-1.0, 0.0, 1.0], "stress_GPa": [-3.49, 0.0, 3.43], "volume_change_per_unit_strain": 0.39, "lowest_form": {"direction": ["[1 0 0]", null, "[0 0 1]"], "mean_distance_from_Sn_to_its_11_nearest_Rh_Å": [2.726, 2.728, 2.736], "mean_distance_from_an_empty_site_of_Rh_to_its_neighbours_Å": [2.643, 2.647, 2.651]}, "saddle": {"direction": ["[1 0 0]", null, "[0 0 1]"], "mean_distance_from_Sn_to_its_12_nearest_Rh_Å": [2.748, 2.75, 2.755], "mean_distance_from_an_empty_site_of_Rh_to_its_neighbours_less_any_that_has_left_its_site_Å": [2.688, 2.692, 2.697]}, "barrier_eV": [2.134, 2.187, 2.063]}}, "run_times": ["PBEsol relaxation and search for lower states of the perfect supercell, in the DFT code (108 atoms): 56 s on 32 vCPUs (AMD EPYC).", "PBEsol relaxation and search for lower states, in the DFT code (107 atoms): 197 s on 32 vCPUs (AMD EPYC).", "PBEsol relaxations and searches for lower states under strain of the perfect supercell, in the DFT code, 5 runs (108 atoms): 118 to 421 s each on 32 vCPUs (AMD EPYC).", "PBEsol relaxations and searches for lower states under strain, in the DFT code, 3 runs (107 atoms): 592 to 1,398 s each on 32 vCPUs (AMD EPYC, Intel Xeon).", "PBEsol saddle search, in the DFT code (107 atoms): 607 s on 32 vCPUs (AMD EPYC).", "PBEsol saddle search and search for lower states, in the DFT code (107 atoms): 492 s on 32 vCPUs (Intel Xeon).", "PBEsol saddle searches and searches for lower states under strain, in the DFT code, 3 runs (107 atoms): 734 to 1,937 s each on 32 vCPUs (AMD EPYC, Intel Xeon).", "PBEsol saddle searches and searches for lower states under strain, in the DFT code, in which at least one calculation stopped for want of memory (107 atoms): 3,050 s on 32 vCPUs (Intel Xeon).", "r²SCAN relaxation and search for lower states of the perfect supercell, in the DFT code (108 atoms): 114 s on 32 vCPUs (AMD EPYC).", "r²SCAN relaxation and search for lower states, in the DFT code (107 atoms): 468 s on 32 vCPUs (AMD EPYC).", "r²SCAN saddle search and search for lower states, in the DFT code (107 atoms): 660 s on 32 vCPUs (AMD EPYC).", "RPBE relaxation and search for lower states of the perfect supercell, in the DFT code (108 atoms): 70 s on 32 vCPUs (AMD EPYC).", "RPBE relaxation and search for lower states, in the DFT code (107 atoms): 334 s on 32 vCPUs (AMD EPYC).", "RPBE saddle search and search for lower states, in the DFT code (107 atoms): 315 s on 32 vCPUs (AMD EPYC)."]}